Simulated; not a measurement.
{"step": "CH3CNCH3* → CH3NCCH2* + H*", "face": "NiAl(110)", "about": "Part of a network of reactions for the thermal atomic layer deposition of NiAl on itself. The slab was cut from the crystal at rev-vdW-DF2's lattice (a = 2.881 Å), and is 6.2 Å thick, with its lowest 50% of atoms held and Al and Ni outermost. In rev-vdW-DF2 it had the lowest surface energy of 8 endings of 5 low-index faces that aren't polar, each in its smallest cell, at chemical potentials midway between those of the film's equilibria with its two neighbouring solids. In rev-vdW-DF2's tests of this slab with Cl, CO and an adatom, a finer k-mesh than the energies' moved an energy of adsorption by up to 0.02 eV (1.2%), a wider cell (where the site was the same) by 0.01 eV (1.1%), and more held layers by 0.04 eV (2.9%), where the percentages are of those energies' mean size.", "method": "Plane-wave PAW DFT in our DFT code. rev-vdW-DF2 made the structures and vibrations, from starts that learned potentials proposed, and r²SCAN+rVV10, optB88-vdW and RPBE are single points on those structures. optB88-vdW is close kin to rev-vdW-DF2, so their agreement shows little, and RPBE has no dispersion, so it binds large fragments too weakly. A star marks what is adsorbed. Each fragment is alone in its cell on a clean face, where a film that grows is crowded and rough. Energies are electronic, with no zero-point energy unless they say so. The slab is Al32Ni32, with its lowest 32 atoms held, in a cell of 0.94 nm² by 22.5 Å, with a dipole correction. Its k-mesh is 2×2 shifted for structures and 3×3 for energies, which are extrapolated from a Gaussian smearing of 0.2 eV. Each energy had a search for lower electronic states. rev-vdW-DF2's also tested for a magnet, and the other methods have spin only where it found one. Wavenumbers are with the slab held still, so by the reduced mass the stretch of a bond to one of its atoms is too low, by up to about half where that atom is much the lighter. Reactants and products are each at their lowest found, and apart, from runs that aren't among those timed here. Atoms count as bonded within 1.22 times the sum of their covalent radii plus 0.1 Å, and hollows of different stacking aren't told apart.", "search": "The learned potential PET-MAD began 18 scans and 40 guesses with the bonds half made, and refined the lowest, which it also tried at 24 other places. Another learned potential climbed from 32 copies of the lowest tops. DFT tried 2 of the lowest paths, and a lower one may exist. Moves between sites and conformers are taken to be faster than the step. One calculator jumped between all these structures, which is the likely cause of any warning on its trajectory's energy.", "known_errors": ["Against 15 barriers of small molecules on Ru, Rh, Ir and NiAl, derived from measurements (three are those of functionals that match molecular beams, one of them RPBE), the mean absolute error was 0.41 eV (46% of the mean size) in rev-vdW-DF2, 0.50 (55%) in r²SCAN+rVV10, 0.35 (39%) in optB88-vdW and 0.16 (18%) in RPBE. On average rev-vdW-DF2 put the 7 from the gas 0.56 eV (77%) too low, the 5 splittings on the surface 0.29 eV (31%) too low and the 3 recombinations 0.28 eV (22%) too high. In rev-vdW-DF2, 29 differences between them of over 0.2 eV (0.87 on average) were 58% off, and 86% had the right sign. So rev-vdW-DF2 missed our pass mark (0.2 eV and 25%, with differences under 50% off and 85% right in sign). RPBE met it. Trends between faces are barely tested. No measured case had a halogen, a precursor or a large ligand, or was on Mo or a silicide.", "A random 162 steps were searched again on PET-MAD alone, about three times as hard and from another seed. In rev-vdW-DF2 its top was over 0.1 eV lower (about 14% of a typical barrier) in 24, and that much higher in 11. Only 10 of the lower ones were converged saddles that lead to the products, and those were at most 0.5 eV lower.", "As a test of the program alone, VASP made r²SCAN+rVV10 single points on the same structures for 1099 steps of smaller fragments without spin. Its barriers differed from our DFT code's by a mean 0.004 eV (0.6% of their mean size), and by at most 0.03."], "outcome": "The top is a saddle that was converged on DFT's forces, with a negative curvature along its mode. DFT relaxations from its two sides gave the structures before and after it. Those could stop at 0.05 eV/Å, so either may be a shelf and no true minimum.", "top_above_the_reactants_eV": {"rev-vdW-DF2": 1.03, "r²SCAN+rVV10": 1.05, "optB88-vdW": 1.06, "RPBE": 1.26, "range": "0.23 eV, 21% of their mean size (0.03 eV without RPBE)"}, "reaction_energy_eV": {"rev-vdW-DF2": 0.23, "r²SCAN+rVV10": 0.16, "optB88-vdW": 0.25, "RPBE": 0.38, "range": "0.22 eV, 86% of their mean size (0.09 eV without RPBE)", "signs": "agree"}, "rates": {"about": "By transition-state theory, at kT/h over the highest in free energy of the top and the two sides, with no tunnelling, diffusion or count of equivalent paths. Where two fragments meet, a constant is per site, and is to be multiplied by both coverages. The adsorbate's atoms vibrate harmonically on a rigid slab, with imaginary modes and those under 50 cm⁻¹ raised to that, which understates the entropy of what is loosely bound.", "°C": [200, 300, 400], "forward": {"rev-vdW-DF2_zero_point_change_to_the_top_eV": -0.14, "rev-vdW-DF2_prefactor_over_the_top_at_300_°C_per_s": "1.8e+12", "log10_rate_constant_per_s": {"rev-vdW-DF2": [2.7, 4.4, 5.6], "r²SCAN+rVV10": [2.6, 4.3, 5.5], "optB88-vdW": [2.4, 4.2, 5.4], "RPBE": [0.3, 2.4, 3.9], "range": [2.4, 2.0, 1.7], "range_without_RPBE": [0.3, 0.2, 0.2]}}, "backward": {"rev-vdW-DF2_zero_point_change_to_the_top_eV": 0.0, "rev-vdW-DF2_prefactor_over_the_top_at_300_°C_per_s": "5.7e+12", "log10_rate_constant_per_s": {"rev-vdW-DF2": [4.2, 5.7, 6.7], "r²SCAN+rVV10": [3.3, 5.0, 6.1], "optB88-vdW": [4.1, 5.6, 6.7], "RPBE": [3.4, 5.1, 6.2], "range": [0.9, 0.7, 0.6], "range_without_RPBE": [0.9, 0.7, 0.6]}}}, "in_rev-vdW-DF2": {"apart": {"CH3CNCH3*": "C to 1 Al and 2 Ni; N to 1 Al and 1 Ni", "CH3NCCH2*": "C to 1 Al; C to 1 Al and 1 Ni; N to 1 Al and 1 Ni", "H*": "H to 1 Al and 2 Ni"}, "along_the_path": {"before": {"eV_against_the_top_on_the_structures_mesh": -1.06, "parting_C1–H4_Å": 1.11, "bonded": "C to 1 Al and 2 Ni; N to 1 Al and 1 Ni"}, "top": {"eV_against_the_top_on_the_structures_mesh": 0.0, "parting_C1–H4_Å": 1.46, "bonded": "C to 1 Ni; H to 1 Ni; C to 1 Al and 1 Ni; N to 1 Al and 1 Ni"}, "after": {"eV_against_the_top_on_the_structures_mesh": -0.53, "parting_C1–H4_Å": 2.41, "bonded": "C to 1 Ni; H to 1 Al and 2 Ni; C to 1 Al and 1 Ni; N to 1 Al and 1 Ni"}}, "at_the_top": {"bonds_to_the_slab_Å": {"C1–Ni(s)": [2.16], "H4–Ni(s)": [1.57], "C5–Al(s)": [2.02], "C5–Ni(s)": [2.02], "N6–Al(s)": [1.95], "N6–Ni(s)": [2.01]}, "own_bonds_Å": {"C1–C5": 1.44, "C5–N6": 1.45, "N6–C7": 1.47}, "bader_charge_e": -1.44, "bader_charges_e": {"C1": -0.12, "C5": -0.39, "N6": -1.29, "C7": 0.32}, "work_function_eV": {"clean": 4.89, "with_it": 4.13}, "d_band_centre_of_the_bonded_atoms_when_clean_eV": -1.53, "largest_move_of_a_slab_atom_Å": 0.46, "wavenumbers_cm-1": "881i 133 174 206 222 276 317 342 380 408 539 629 837 947 1022 1067 1090 1120 1127 1208 1390 1410 1422 1438 1666 2906 2962 2969 2988 3044", "structure_Å": "C1 0.00 0.00 2.14; H2 0.73 -0.45 2.82; H3 -0.46 0.91 2.54; H4 0.98 0.70 1.32; C5 -0.82 -0.88 1.34; N6 -0.46 -2.29 1.34; C7 -0.61 -2.94 2.65; H8 -1.66 -2.88 2.99; H9 0.04 -2.48 3.41; H10 -0.33 -4.00 2.56; Ni(s) 0.38 0.07 0.01; Al(s) -2.32 -0.30 0.13; Al(s) 0.98 -2.64 0.08; Ni(s) -1.65 -2.95 -0.14"}}, "run_times": ["a search for a fragment's poses with the learned potential PET-MAD (74 atoms): 442 s on 16 vCPUs (Intel Xeon).", "a search for a step's saddles with the learned potential PET-MAD (74 atoms): 976 s on 16 vCPUs (AMD EPYC).", "rev-vdW-DF2 search for a saddle and its ends in our DFT code, with the learned potential PET-MAD choosing the steps (74 atoms): 592 s on 16 vCPUs (AMD EPYC).", "rev-vdW-DF2 relaxation of a slab in our DFT code (64 atoms): 23 s on 16 vCPUs (AMD EPYC).", "rev-vdW-DF2 single point on a slab in our DFT code, with a search for lower electronic states, 3 runs (64 to 74 atoms): 11 to 303 s each on 16 vCPUs (AMD EPYC, Intel Xeon).", "r²SCAN+rVV10 single point on a slab in our DFT code, with a search for lower electronic states, 2 runs (64 to 74 atoms): 71 to 115 s each on 16 vCPUs (AMD EPYC).", "optB88-vdW single point on a slab in our DFT code, with a search for lower electronic states, 2 runs (64 to 74 atoms): 18 to 50 s each on 16 vCPUs (AMD EPYC).", "RPBE single point on a slab in our DFT code, with a search for lower electronic states, 2 runs (64 to 74 atoms): 17 to 37 s each on 16 vCPUs (AMD EPYC, Intel Xeon).", "searches for saddles and their ends with a learned potential, and not DFT (74 atoms): 24 s on one shared H100.", "rev-vdW-DF2 force constants of an adsorbate by finite differences in our DFT code, 2 runs (74 atoms): 349 to 364 s each on 16 vCPUs (AMD EPYC)."]}